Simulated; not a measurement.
{"formula": "LiAcUO5", "space_group": "C2/c", "property": "orbital make-up of the electronic states", "method": {"name": "r²SCAN, with Löwdin's projections of the states", "program": "our DFT code", "known_error": "In our tests on 61 crystals, our DFT code and VASP agreed within 0.05 eV on a centre and 1 point on a share nine times in ten, but another choice of orbitals often changes a share by 10 to 60% of itself, and typically moves a centre by 0.1 eV, or by 0.3 for an early metal's d and 0.7 for a metal's p."}, "notes": ["Our DFT code projects the states on free atoms' orbitals, made orthogonal by Löwdin's method, and our own script averages over energy, so counts and shares are approximate.", "A shell's centre is the mean energy of the middle 80% of its filled states, over all its element's atoms, and its marks are the means around their 10% and 90% points. Its count includes its share of the bonds, so a formally empty shell has one too.", "What a shell has below the lowest energy that is counted, as in the 2s bands of N, O and F, is left out, so its count can be short.", "Energies are from the valence-band top, and states are counted down to −12 eV. A shell may have gaps between its marks, so its centre is a mean and needn't be a level. Weight in a distant band can pull a mark far out, and the centre too.", "In reality the 5f states of U are much changed by spin–orbit coupling and by correlation, which are left out, so their figures are only a rough guide.", "The shares of the highest filled and the lowest empty state are means over any states that are degenerate with them. Those within 0.3 eV can differ, since a flatter band nearby can outweigh that state.", "The rest of the states lies in shells that aren't named, such as most elements' outer s, or in no orbital, as between the atoms. Most metals' empty p shells aren't projected on, so their neighbours' counts and shares take in part of that weight.", "The d shells of Ac and U are wide enough to take in part of the neighbours' states, so their weight in the filled states can be too high.", "The f shell of Ac is empty in the free atom, so its count is mixed in from other states, and its weight in the filled states depends much on the projection.", "The remaining notes are on the crystal's structure and ground state.", "Where empty 5f levels set the gap, that in r²SCAN can be far narrower than a hybrid functional's, and we haven't tested it against measurement.", "With spin–orbit coupling a gap in r²SCAN is usually too narrow, so it needn't be nearer the real one than the gap without."], "values": {"filled_shells": {"Ac 6d": {"electrons_per_atom": 1.0, "centre_eV": -2.48, "lower_mark_eV": -3.8, "upper_mark_eV": -0.9}, "Ac 5f": {"electrons_per_atom": 0.4, "centre_eV": -1.86, "lower_mark_eV": -3.4, "upper_mark_eV": -0.6}, "U 6d": {"electrons_per_atom": 1.7, "centre_eV": -3.27, "lower_mark_eV": -4.1, "upper_mark_eV": -2.0}, "U 5f": {"electrons_per_atom": 2.5, "centre_eV": -1.88, "lower_mark_eV": -3.0, "upper_mark_eV": -0.6}, "O 2p": {"electrons_per_atom": 4.6, "centre_eV": -2.08, "lower_mark_eV": -3.6, "upper_mark_eV": -0.7}}, "shares_within_0.3_eV_of_the_valence_band_top_percent": {"O 2p": 78, "U 5f": 11, "Ac 5f": 1, "Ac 6d": 1, "the rest": 9}, "shares_within_0.3_eV_of_the_conduction_band_bottom_percent": {"U 5f": 98, "O 2p": 1, "Ac 6d": 1}, "shares_of_the_highest_filled_state_percent": {"O 2p": 79, "U 5f": 11, "Ac 5f": 1, "the rest": 10}, "shares_of_the_lowest_empty_state_percent": {"U 5f": 97, "Ac 6d": 2, "O 2p": 1}}, "structure": {"cell": {"a": 6.773, "b": 9.705, "c": 7.72, "beta": 108.43}, "sites": [["Li", "4e", 0, 0.3116, 0.25], ["Ac", "4e", 0, 0.6512, 0.25], ["U", "4a", 0, 0, 0], ["O", "4e", 0, 0.9054, 0.25], ["O", "8f", 0.1089, 0.1873, 0.1065], ["O", "8f", 0.1909, 0.4467, 0.4362]], "relaxed_in": "r²SCAN", "starting_structure": "a calculated one from the Alexandria database"}, "ground_state": {"method": "r²SCAN", "program": "our DFT code", "energy_above_hull_meV_per_atom": 27, "magnetic_order": "none"}, "run_times": {"this_property": ["Our DFT code, r²SCAN single point with density of states (16 atoms, 100 k-points, 968-point k-mesh for the density of states): 89 s on 16 vCPUs (Intel Xeon)."]}}